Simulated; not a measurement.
{"formula": "C22H18Cu4I4N4S2", "space_group": "P-1", "property": "band gap under pressure", "method": {"name": "r²SCAN+rVV10, from cells of slightly less and more volume with the shape and atoms relaxed, at 0 K", "program": "dft", "known_error": "In our tests of r²SCAN on nine mostly stiff crystals without moments, the gap's dE/d ln V was on average 1.0 eV from the measured one and its dE/dP 7 meV per GPa, though a soft crystal's error per GPa can be many times that."}, "notes": ["Its molecules, chains or layers are only weakly bound to one another, so the modulus, and any slope per GPa, is rough.", "The slopes leave out spin–orbit coupling, which can change them.", "The remaining notes are on the crystal's structure and ground state.", "r²SCAN binds monovalent Cu in halides too weakly against divalent Cu and the metal, by 0.3 to 0.5 eV for each Cu atom in our tests against measurement. So it makes the real CuCl, CuBr and CuI unstable, and halides with less Cu too stable.", "r²SCAN+rVV10 puts Cu's and Ag's filled d levels too high, so such a compound's gap is typically 0.6 to 1.1 eV too narrow, and can close."], "caution": "Some of these results are doubtful; see the notes after them.", "structure": {"cell": {"a": 7.487, "b": 8.33, "c": 11.498, "alpha": 94.72, "beta": 103.22, "gamma": 92.93}, "sites": [["N", "2i", 0.1047, 0.3233, 0.1758], ["N", "2i", 0.3898, 0.482, 0.2207], ["H", "2i", 0.0572, 0.6482, 0.7023], ["H", "2i", 0.0519, 0.2078, 0.5886], ["H", "2i", 0.0973, 0.0484, 0.4056], ["H", "2i", 0.1577, 0.559, 0.4343], ["H", "2i", 0.3046, 0.394, 0.7114], ["H", "2i", 0.3523, 0.7418, 0.5279], ["H", "2i", 0.398, 0.0734, 0.3516], ["H", "2i", 0.3906, 0.601, 0.9045], ["H", "2i", 0.4411, 0.6525, 0.0623], ["Cu", "2i", 0.0345, 0.8806, 0.9146], ["Cu", "2i", 0.3546, 0.0414, 0.0329], ["C", "2i", 0.071, 0.3935, 0.2773], ["C", "2i", 0.1818, 0.2201, 0.5622], ["C", "2i", 0.1914, 0.5085, 0.3531], ["C", "2i", 0.2079, 0.1294, 0.461], ["C", "2i", 0.2631, 0.3797, 0.1513], ["C", "2i", 0.323, 0.325, 0.6315], ["C", "2i", 0.3589, 0.5476, 0.3243], ["C", "2i", 0.3764, 0.1444, 0.4297], ["C", "2i", 0.4824, 0.7502, 0.5017], ["C", "2i", 0.4869, 0.5875, 0.9892], ["C", "2i", 0.493, 0.3415, 0.6003], ["S", "2i", 0.2962, 0.3049, 0.0103], ["I", "2i", 0.1623, 0.8682, 0.1458], ["I", "2i", 0.3167, 0.9276, 0.8078]], "relaxed_in": "r²SCAN+rVV10", "starting_structure": "a measured one from the Crystallography Open Database"}, "values": {"gap_slope_with_pressure_meV_per_GPa": -38.1, "gap_slope_with_log_volume_eV": 0.43, "least_direct_gap_slope_with_log_volume_eV": 0.35, "hydrostatic_bulk_modulus_GPa": 11.3}, "ground_state": {"method": "r²SCAN+rVV10", "program": "dft", "energy_above_hull_meV_per_atom": 238, "band_gap_eV": 1.23, "band_gap_with_spin_orbit_eV": 1.18, "magnetic_order": "none"}, "notes_on_the_results": {"notes": ["With 2% less and more volume (steps of 0.02 in ln V), and the shape and atoms relaxed, the pressure changes by +0.25 and −0.21 GPa, which is a bulk modulus of 11.3 GPa. Each 1% of volume changes a by 0.36%, b by 0.21% and c by 0.47%, and the angles too.", "The r²SCAN+rVV10 gap changes by −9 meV when squeezed and by +9 meV when stretched, so dE/d ln V is 0.43 eV and dE/dP is −38.1 meV per GPa.", "The least direct gap changes by −7 meV when squeezed and by +7 meV when stretched, so its dE/d ln V is 0.35 eV and its dE/dP is −31.2 meV per GPa.", "A slope of under 1 eV in the volume is within the method's error, so even its sign is unsure."]}, "run_times": {"this_property": ["r²SCAN+rVV10 relaxation in a fixed cell, 11 runs (54 atoms, 72 k-points): from 42 s (4 steps) to 6.5 min (9 steps) on 16 vCPUs, summing to 30 min.", "r²SCAN+rVV10 single point with band energies, 3 runs (54 atoms): from 14 s (12 k-points, bands at 49 k-points) to 47 s (18 k-points, bands at 39 k-points) on 16 vCPUs, summing to 76 s.", "Together these used 8.3 vCPU-hours."]}}